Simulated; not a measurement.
{"title": "The residual resistivity of Al3Sc (L12) with F between the sites, 12.0 for each 100 of all its sites", "composition, at.%": {"Sc": 22.3, "Al": 67.0, "F": 10.7}, "the perfect crystal": "Al3Sc (L12), Pm-3m (221)", "series": ["The residual resistivity of Al3Sc (L12) with F between the sites", "The residual resistivity of Al3Sc (L12) with defects, about 12 for each 100 of all the crystal's sites", "The residual resistivity of conductors with F between the sites, about 12 for each 100 of all the crystal's sites"], "method": "The Kubo–Greenwood formula, summed by our own script on the levels and velocities of plane-wave PAW DFT in VASP 6.6.1, in r²SCAN, PBEsol and LDA, all on structures that PBEsol relaxed at 520 eV on 2×2×2 k-points. Each method has one self-consistent run on each cell, on 8 other inequivalent k-points, at 400 eV, with a Gaussian smearing of 0.1 eV and the PBE PAW datasets F, Al and Sc_sv. The runs have no spin, and no moments were tried. A periodic cell conducts perfectly by itself, so each one's conductivity, as a mean over directions, was summed with an added scattering rate η of 0.1 to 0.5 eV (a Lorentzian's half width), and fitted to 1/(ρ + aη) + cη. The result is the cells' mean ρ, and the extrapolation is our own. The atoms are at rest, so it leaves out phonons, as well as grain boundaries, surfaces, spin–orbit coupling and localisation beyond the cell.", "structures found by": "Three supercells of different shapes each had 52 Sc and 156 Al sites. In each, 25 F atoms were put at random, but at least 2.45 Å apart, on images of one place. That place is the lowest that the learned potential PET-MAD found for a lone one, by relaxing it from 5 holes and points between neighbours. Each cell was shaken and relaxed on PET-MAD, and PBEsol then relaxed its atoms and its cell. The disorder is frozen in, and wasn't annealed. We didn't calculate whether the crystal would hold so much, or would hold it in this form, so a real film may instead have other defects, clusters or a second phase.", "our tests": "We compared about 680 of our results with about 3 defects for each 100 sites, in PBEsol, with the dilute limit by another method and program, which they needn't match exactly. In hosts with ample carriers, about 530 defects with no spin gave a median of 0.99 times that limit, with four fifths between 0.78 and 1.22 times, and all between 0.3 and 2.5. Another 70 weak scatterers, whose limit is under 5 µΩ·cm, gave 0.8 to 2.3 times, and 34 that were run with spin 0.2 to 1.9. In semimetals and other hosts with few carriers, 46 gave 0.1 to 3.3 times. That leaves out the cases that we call unresolved and ten whose guests lay in another place, and no larger amount was compared. The functionals share these errors, so their spread is no bound on them.", "lab check": "This method narrowly passed its lab check on crystals. r²SCAN (or PBEsol, for three with moments) was off by a factor of 1.32 on average, where our limit for passing is 1.35, against the measured residual resistivities of 21 crystals with 2 to 26% of vacancies or solutes. It gave 0.6 to 1.3 times the measured value, but 3.5 times for one nitride whose perfect crystal is unstable. It put in the right order all ten pairs that differ only in amount, and whose measured values differ by over 20%. None had interstitials or exchanged atoms, and none was of NiAl, TiN, Ru, Mo, Rh or Ir.", "doubts": ["Some of these results are doubtful; see the notes after them."], "results": {"r²SCAN": {"the same from each cell alone, µΩ·cm": [134, 116], "the same from η of 0.2 to 0.6 eV, µΩ·cm": 126, "the same for the perfect crystal, which should give zero, µΩ·cm": 0.2, "states at the Fermi level, per eV and atom": 0.34, "the perfect crystal's states there": 0.29}, "PBEsol": {"the same from each cell alone, µΩ·cm": [128, 113, 121], "the same from η of 0.2 to 0.6 eV, µΩ·cm": 121, "the same for the perfect crystal, which should give zero, µΩ·cm": 0.3, "states at the Fermi level, per eV and atom": 0.37, "the perfect crystal's states there": 0.31}, "LDA": {"the same from each cell alone, µΩ·cm": [127, 113, 121], "the same from η of 0.2 to 0.6 eV, µΩ·cm": 121, "the same for the perfect crystal, which should give zero, µΩ·cm": 0.3, "states at the Fermi level, per eV and atom": 0.37, "the perfect crystal's states there": 0.31}}, "the methods' range, as % of their mean": 4, "the resistivity over the number of defects for each 100 of all the sites, µΩ·cm": {"r²SCAN": 10, "PBEsol": 10, "LDA": 10}, "each element's rough share of the states at the Fermi level within the atoms' spheres, in r²SCAN, %": {"Sc": 67, "Al": 30, "F": 2}, "the relaxed cells, in PBEsol": {"density, g/cm³": 3.04, "the perfect crystal's density, g/cm³": 3.08, "swelling over the perfect crystal with as many sites, % by volume (unsure by 0.5 points or more)": 9.0, "a guest's mean number of host atoms within 1.25 times its distance from the second nearest": {"Al": 2.3, "Sc": 0.9}, "the largest principal strain of any cell against the perfect crystal, at equal volumes, % (unsure by up to 2 points)": 0.5, "rms move of the atoms from their sites, Å": 0.21, "shortest and typical distance from an atom of the first element to the nearest of the second, Å": {"F–F": [2.23, 2.42], "F–Sc": [2.07, 2.25], "F–Al": [1.81, 1.89], "Sc–Sc": [3.71, 4.05], "Sc–Al": [2.69, 2.8], "Al–Al": [2.58, 2.76]}}, "the first cell": {"vectors, Å": [[-0.001, 8.373, -12.589], [0.021, 12.557, 8.392], [16.802, 0.019, 0.014]], "atoms, Å": [["F", 3.35, 18.88, -5.08], ["F", 7.21, 7.19, 3.06], ["F", 13.74, 9.6, 1.05], ["F", 4.93, 10.48, -0.76], ["F", 3.35, 2.18, -0.87], ["F", 5.06, 15.04, -3.33], ["F", 11.81, 14.74, -7.64], ["F", 0.78, 10.49, 3.39], ["F", 11.86, 18.89, -3.38], ["F", 5.28, 13.9, -5.34], ["F", 10.58, 7.6, -7.62], ["F", 7.25, 13.76, 1.18], ["F", 11.43, 5.37, 2.93], ["F", 0.84, 13.34, -5.92], ["F", 6.39, 9.18, -4.94], ["F", 11.86, 13.37, 2.18], ["F", 5.25, 7.32, -9.73], ["F", 13.42, 11.76, 1.77], ["F", 2.31, 7.64, -3.45], ["F", 7.28, 15.74, -2.92], ["F", 1.1, 11.41, -7.17], ["F", 5.47, 5.3, -1.18], ["F", 7.51, 7.45, -9.83], ["F", 6.23, 16.11, -4.95], ["F", 16.05, 4.89, -2.03], ["Al", 16.68, 10.47, -10.43], ["Al", 2.09, 8.32, -10.52], ["Al", 1.85, 2.08, 0.31], ["Al", 0.18, 6.49, -2.1], ["Al", 2.15, 4.33, -2.23], ["Al", 2.05, 6.04, -4.46], ["Al", 16.79, 6.29, 2.07], ["Al", 2.07, 4.17, 2.11], ["Al", 2.14, 6.27, -0.07], ["Al", 16.5, 10.36, -6.19], ["Al", 1.99, 8.4, -6.35], ["Al", 2.15, 10.41, -8.62], ["Al", 0.08, 10.44, -2.15], ["Al", 2.09, 8.6, -1.82], ["Al", 2.01, 10.5, -4.31], ["Al", 16.53, 10.5, 1.83], ["Al", 2.13, 8.22, 2.03], ["Al", 2.0, 10.51, 0.15], ["Al", 16.79, 10.49, 6.36], ["Al", 1.91, 16.64, -6.32], ["Al", 2.31, 10.45, 4.51], ["Al", 16.53, 14.83, -6.33], ["Al", 2.44, 12.52, -6.35], ["Al", 2.05, 6.24, 4.06], ["Al", 16.8, 14.68, -2.08], ["Al", 2.06, 12.54, -2.11], ["Al", 2.07, 14.72, -4.05], ["Al", 0.07, 14.7, 2.1], ["Al", 2.14, 12.71, 2.05], ["Al", 2.05, 14.65, 0.04], ["Al", 0.04, 2.05, -2.09], ["Al", 1.97, 12.58, 6.2], ["Al", 2.12, 14.67, 4.19], ["Al", 16.7, 18.86, -2.03], ["Al", 2.06, 16.73, -2.08], ["Al", 1.8, 18.82, -3.99], ["Al", 0.0, 6.29, -6.31], ["Al", 2.1, 16.64, 2.05], ["Al", 2.07, 6.27, -8.38], ["Al", 4.21, 10.4, -10.49], ["Al", 6.27, 8.64, -10.75], ["Al", 6.38, 2.18, -0.14], ["Al", 4.13, 6.29, -2.18], ["Al", 6.43, 3.97, -2.29], ["Al", 6.31, 6.19, -4.24], ["Al", 4.21, 6.28, 2.07], ["Al", 6.34, 4.17, 2.04], ["Al", 6.4, 6.42, 0.23], ["Al", 4.16, 10.5, -6.38], ["Al", 6.3, 8.22, -6.55], ["Al", 6.3, 10.37, -8.47], ["Al", 3.92, 10.43, -2.35], ["Al", 6.36, 8.2, -2.09], ["Al", 6.28, 10.71, -3.84], ["Al", 4.03, 10.47, 2.17], ["Al", 6.22, 8.63, 2.01], ["Al", 6.62, 10.49, 0.07], ["Al", 4.61, 10.53, 6.09], ["Al", 6.33, 16.93, -6.61], ["Al", 6.36, 10.48, 4.04], ["Al", 3.85, 14.72, -6.45], ["Al", 6.43, 12.17, -6.31], ["Al", 6.23, 14.55, -8.13], ["Al", 3.92, 14.66, -1.9], ["Al", 6.47, 12.67, -2.01], ["Al", 6.66, 14.39, -4.19], ["Al", 4.22, 14.61, 2.05], ["Al", 6.18, 12.33, 2.09], ["Al", 6.22, 14.77, -0.21], ["Al", 4.42, 2.15, -2.42], ["Al", 6.33, 12.67, 6.26], ["Al", 6.41, 14.59, 4.05], ["Al", 3.95, 18.73, -2.1], ["Al", 6.32, 17.19, -1.89], ["Al", 6.35, 19.0, -4.23], ["Al", 4.18, 6.29, -6.28], ["Al", 6.38, 16.64, 2.15], ["Al", 6.32, 6.07, -8.03], ["Al", 8.37, 10.44, -10.54], ["Al", 10.48, 8.58, -10.51], ["Al", 10.54, 2.1, -0.06], ["Al", 8.44, 6.23, -2.13], ["Al", 10.53, 4.2, -2.11], ["Al", 10.55, 6.28, -4.2], ["Al", 8.56, 6.12, 1.98], ["Al", 10.42, 3.91, 2.0], ["Al", 10.52, 6.21, -0.07], ["Al", 8.67, 10.46, -6.3], ["Al", 10.6, 8.52, -5.98], ["Al", 10.56, 10.55, -8.41], ["Al", 8.43, 10.41, -2.1], ["Al", 10.49, 8.3, -2.14], ["Al", 10.56, 10.47, -4.1], ["Al", 8.42, 10.41, 2.11], ["Al", 10.48, 8.26, 2.1], ["Al", 10.57, 10.43, 0.0], ["Al", 8.31, 10.55, 6.26], ["Al", 10.55, 16.91, -6.23], ["Al", 10.54, 10.56, 4.3], ["Al", 8.5, 14.57, -6.29], ["Al", 10.53, 12.49, -6.27], ["Al", 10.12, 6.26, 4.18], ["Al", 8.65, 14.5, -2.0], ["Al", 10.58, 12.51, -2.12], ["Al", 10.56, 14.65, -4.25], ["Al", 8.76, 14.68, 2.2], ["Al", 10.29, 12.31, 2.13], ["Al", 10.54, 14.69, -0.05], ["Al", 8.49, 2.12, -2.13], ["Al", 10.57, 12.61, 6.29], ["Al", 10.55, 14.72, 4.35], ["Al", 8.72, 18.72, -2.17], ["Al", 10.51, 16.53, -2.13], ["Al", 10.33, 18.96, -4.45], ["Al", 8.35, 6.24, -6.19], ["Al", 10.6, 4.27, -6.29], ["Al", 10.6, 6.04, -8.68], ["Al", 12.64, 10.5, -10.5], ["Al", 14.69, 8.39, -10.48], ["Al", 14.7, 2.12, -0.03], ["Al", 12.64, 6.23, -2.13], ["Al", 14.45, 3.96, -2.12], ["Al", 14.69, 6.31, -4.29], ["Al", 12.82, 6.41, 1.98], ["Al", 14.64, 4.22, 2.05], ["Al", 14.69, 6.37, 0.05], ["Al", 12.65, 10.44, -6.25], ["Al", 14.67, 8.33, -6.27], ["Al", 14.72, 10.45, -8.37], ["Al", 12.6, 10.47, -2.07], ["Al", 14.71, 8.32, -2.1], ["Al", 14.67, 10.46, -4.07], ["Al", 12.27, 10.27, 2.24], ["Al", 14.79, 8.33, 2.22], ["Al", 14.82, 10.5, -0.41], ["Al", 12.69, 10.53, 6.29], ["Al", 14.67, 16.81, -6.28], ["Al", 14.67, 10.46, 4.29], ["Al", 12.86, 14.65, -6.06], ["Al", 14.69, 12.53, -6.27], ["Al", 14.72, 6.29, 4.17], ["Al", 12.61, 14.67, -2.12], ["Al", 14.66, 12.64, -2.08], ["Al", 14.74, 14.67, -4.11], ["Al", 12.88, 14.95, 2.11], ["Al", 14.97, 12.79, 2.11], ["Al", 14.72, 14.68, 0.02], ["Al", 12.56, 2.06, -2.09], ["Al", 14.74, 12.61, 6.31], ["Al", 14.73, 14.67, 4.2], ["Al", 12.9, 18.88, -1.83], ["Al", 14.71, 16.76, -2.09], ["Al", 14.76, 18.86, -4.2], ["Al", 12.72, 6.26, -6.23], ["Al", 14.78, 4.29, -6.28], ["Al", 14.75, 6.3, -8.27], ["Sc", 16.76, 8.4, -12.54], ["Sc", 16.8, 4.19, -4.24], ["Sc", 0.01, 4.18, 0.07], ["Sc", 16.75, 8.35, -8.41], ["Sc", 16.74, 8.39, -4.22], ["Sc", 0.02, 8.34, -0.01], ["Sc", 16.81, 8.35, 4.18], ["Sc", 16.67, 12.61, -8.57], ["Sc", 16.7, 12.55, -4.06], ["Sc", 16.81, 12.63, -0.05], ["Sc", 16.8, 12.61, 4.2], ["Sc", 16.75, 16.75, -4.15], ["Sc", 16.8, 16.76, 0.0], ["Sc", 4.18, 12.64, 8.25], ["Sc", 4.21, 4.15, -4.32], ["Sc", 4.13, 4.12, 0.13], ["Sc", 4.08, 8.42, -8.28], ["Sc", 4.25, 8.42, -4.31], ["Sc", 4.2, 8.37, 0.03], ["Sc", 4.12, 8.35, 4.19], ["Sc", 4.28, 12.54, -8.52], ["Sc", 4.09, 12.46, -4.14], ["Sc", 4.13, 12.57, -0.03], ["Sc", 4.21, 12.58, 4.17], ["Sc", 4.08, 16.86, -4.22], ["Sc", 4.17, 16.72, 0.07], ["Sc", 8.47, 12.66, 8.25], ["Sc", 8.48, 4.16, -4.22], ["Sc", 8.48, 4.16, -0.05], ["Sc", 8.53, 8.44, -8.26], ["Sc", 8.46, 8.33, -4.17], ["Sc", 8.48, 8.34, -0.05], ["Sc", 8.54, 8.51, 4.29], ["Sc", 8.35, 12.44, -8.39], ["Sc", 8.54, 12.47, -4.19], ["Sc", 8.57, 12.46, -0.05], ["Sc", 8.45, 12.57, 4.25], ["Sc", 8.54, 16.89, -4.31], ["Sc", 8.51, 16.77, 0.09], ["Sc", 12.65, 0.08, -0.01], ["Sc", 12.62, 4.21, -4.18], ["Sc", 12.62, 4.17, -0.04], ["Sc", 12.67, 8.45, -8.39], ["Sc", 12.64, 8.36, -4.13], ["Sc", 12.47, 8.26, -0.14], ["Sc", 12.58, 8.43, 4.28], ["Sc", 12.73, 12.46, -8.33], ["Sc", 12.63, 12.55, -4.17], ["Sc", 12.59, 12.63, -0.11], ["Sc", 12.63, 12.6, 4.29], ["Sc", 12.63, 16.74, -4.18], ["Sc", 12.68, 16.74, 0.0]]}, "notes_on_the_results": {"doubts": ["A relaxation stopped early, with forces of up to 0.17 eV/Å and pressures of up to 0.1 GPa."]}, "run_times": ["relaxations with the learned potential PET-MAD, and not DFT, 5 runs (57 to 233 atoms): 41 to 103 s each on 4 vCPUs (AMD EPYC, Intel Xeon).", "PBEsol relaxation, in VASP, 12 runs (208 to 233 atoms): 497 to 12,812 s each on 32 vCPUs (AMD EPYC, Intel Xeon).", "r²SCAN single point with optical matrix elements, in VASP, 6 runs (208 to 233 atoms): 1,599 to 4,604 s each on 32 vCPUs (AMD EPYC, Intel Xeon).", "PBEsol single point with optical matrix elements, in VASP, 6 runs (208 to 233 atoms): 833 to 3,349 s each on 32 vCPUs (AMD EPYC, Intel Xeon).", "LDA single point with optical matrix elements, in VASP, 6 runs (208 to 233 atoms): 1,334 to 2,203 s each on 32 vCPUs (AMD EPYC, Intel Xeon)."]}